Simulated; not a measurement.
{"formula": "SnBS3", "space_group": "P2_1/c", "property": "orbital make-up of the electronic states", "method": {"name": "r²SCAN+rVV10, with Löwdin's projections of the states", "program": "our DFT code", "known_error": "In our tests on 61 crystals, our DFT code and VASP agreed within 0.05 eV on a centre and 1 point on a share nine times in ten, but another choice of orbitals often changes a share by 10 to 60% of itself, and typically moves a centre by 0.1 eV, or by 0.3 for an early metal's d and 0.7 for a metal's p."}, "notes": ["Our DFT code projects the states on free atoms' orbitals, made orthogonal by Löwdin's method, and our own script averages over energy, so counts and shares are approximate.", "A shell's centre is the mean energy of the middle 80% of its filled states, over all its element's atoms, and its marks are the means around their 10% and 90% points. Its count includes its share of the bonds, so a formally empty shell has one too.", "Energies are from the valence-band top, and states are counted down to −17 eV. A shell may have gaps between its marks, so its centre is a mean and needn't be a level. Weight in a distant band can pull a mark far out, and the centre too.", "The shares of the highest filled and the lowest empty state are means over any states that are degenerate with them. Those within 0.3 eV can differ, since a flatter band nearby can outweigh that state.", "The rest of the states lies in shells that aren't named, such as most elements' outer s, or in no orbital, as between the atoms.", "These states are calculated without spin–orbit coupling, which would split Sn 5p.", "The remaining notes are on the crystal's structure and ground state.", "The gap in r²SCAN+rVV10 is typically 20 to 30% too narrow, by our tests."], "structure": {"cell": {"a": 7.852, "b": 6.329, "c": 10.783, "beta": 128.55}, "sites": [["Sn", "4e", 0.1361, 0.2428, 0.2015], ["B", "4e", 0.41, 0.6543, 0.4139], ["S", "4e", 0.1252, 0.6773, 0.219], ["S", "4e", 0.4109, 0.0982, 0.5186], ["S", "4e", 0.4252, 0.5637, 0.5926]], "relaxed_in": "r²SCAN+rVV10", "starting_structure": "a calculated one from the Alexandria database"}, "values": {"filled_shells": {"Sn 5s": {"electrons_per_atom": 1.9, "centre_eV": -5.12, "lower_mark_eV": -7.8, "upper_mark_eV": -0.5}, "Sn 5p": {"electrons_per_atom": 1.6, "centre_eV": null, "lower_mark_eV": null, "upper_mark_eV": -0.6}, "B 2p": {"electrons_per_atom": 2.3, "centre_eV": null, "lower_mark_eV": null, "upper_mark_eV": -2.3}, "S 3p": {"electrons_per_atom": 4.3, "centre_eV": -3.1, "lower_mark_eV": -6.9, "upper_mark_eV": -0.5}}, "shares_within_0.3_eV_of_the_valence_band_top_percent": {"S 3p": 76, "Sn 5s": 14, "Sn 5p": 7, "B 2p": 1, "the rest": 3}, "shares_within_0.3_eV_of_the_conduction_band_bottom_percent": {"Sn 5p": 51, "S 3p": 27, "B 2p": 4, "Sn 5s": 1, "the rest": 16}, "shares_of_the_highest_filled_state_percent": {"S 3p": 76, "Sn 5s": 16, "Sn 5p": 6, "B 2p": 1, "the rest": 2}, "shares_of_the_lowest_empty_state_percent": {"Sn 5p": 56, "S 3p": 20, "B 2p": 4, "Sn 5s": 3, "the rest": 17}}, "ground_state": {"method": "r²SCAN+rVV10", "program": "our DFT code", "energy_above_hull_meV_per_atom": 114, "magnetic_order": "none"}, "notes_on_the_results": {"notes": ["Part of Sn 5p lies far down, among the s bands, which pull its lower mark down to −11.3 eV, and can pull its centre too, which comes out at −3.20 eV, so neither is given as a value.", "Part of B 2p lies far down, among the s bands, which pull its lower mark down to −13.5 eV, and can pull its centre too, which comes out at −7.06 eV, so neither is given as a value."]}, "run_times": {"this_property": ["Our DFT code, r²SCAN+rVV10 single point with density of states (20 atoms, 48 k-points, 441-point k-mesh for the density of states): 34 s on 16 vCPUs (AMD EPYC)."]}}